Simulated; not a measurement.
{"title": "Os dissolved in TiN", "series": ["Guests in TiN, between the sites", "Guests in TiN, on the N site", "Guests in TiN, on the Ti site", "Os in conducting nitrides, between the sites", "Os in conducting nitrides, on a metal's site", "Os in conducting nitrides, on a non-metal's site"], "method": "Plane-wave PAW DFT in our DFT code, in a neutral periodic cell of the ideal crystal, of fixed size, at 0 K, with no zero-point energy or spin–orbit coupling. The learned potential PET-OMat-S 1.0 proposed starting structures, and gives none of the values. r²SCAN relaxed them with quicker settings: a 2×2×2 k-mesh, a smearing of 0.2 eV, coarser grids, larger cores for a host's late metals, and plane waves that fade out around 390 eV. r²SCAN's energies are single points at those structures, on a 6×6×6 mesh (interpolated from a coarser one) with that cutoff at 570 eV and a search for lower electronic and magnetic states, and are extrapolated from a smearing of 0.1 eV to none. PBEsol, RPBE and optB86b-vdW gave single points on the coarse mesh, with spin only where r²SCAN has moments and with those structures stretched to each one's own lattice, and take r²SCAN's correction for the mesh.", "definitions": "A solution energy is that of putting one guest atom in the crystal, and is positive where that costs energy. The guest comes from hexagonal close-packed Os. A removed host atom goes to a reservoir at either of two limits. Each is where the host meets that pure element (hexagonal close-packed Ti; N₂ gas) or, if that comes first, where the other element's vacancies cost nothing. Each method has its own limits, which are named as in r²SCAN. These are outer bounds, which ignore antisites, the host's other compounds and any that the guest would form. A relaxation volume is by how much the defect would swell a free crystal, from the cell's pressure. The strain energy is roughly what that swelling would take off the solution energy, and hasn't been taken off. A route's highest saddle includes the making of any vacancy, and so is its activation energy in equilibrium, along its easiest direction. Routes and sites that aren't listed aren't compared, and may be lower.", "known_errors": "These solution energies haven't been checked against measurements. Interstitials' barriers in compounds haven't been checked against measurements. In compounds, activation energies were on average 51% off the measured ones, and 9 of 10 were too high. That misses our mark for the values. In tests, a final mesh 1.6 times as dense moved 9 solution energies by 0.03 eV on average (0.9% of their size, and 0.06 eV at most). Cells of twice the size moved 15 solution energies by 0.05 eV on average (1.4% of their size, and 0.19 eV at most). VASP in our DFT code's place moved 9 solution energies by 0.01 eV on average (0.3% of their size, and 0.03 eV at most).", "host": {"name": "TiN", "structure": "rock salt", "space_group": "Fm-3m (225)", "r²SCAN lattice constants, Å": [4.232, 4.232, 4.232], "r²SCAN bulk modulus, GPa": 296, "supercell": "128 sites, at least 11.97 Å from their images", "formation energy, eV per atom": {"r²SCAN": -1.95, "PBEsol": -1.93, "RPBE": -1.52, "optB86b-vdW": -1.94}, "r²SCAN mean Bader charges, e": {"Ti": 1.83, "N": -1.83}, "r²SCAN chemical potentials, in eV from the pure elements'": {"Ti-rich (where N vacancies cost nothing)": {"Ti": -0.89, "N": -3.01}, "N-rich (where Ti vacancies cost nothing)": {"Ti": -3.1, "N": -0.8}}}, "sites": {"on the Ti site": {"solution energy, eV": {"against pure Ti": {"r²SCAN": 5.96, "PBEsol": 5.87, "RPBE": 5.65, "optB86b-vdW": 5.83}, "Ti-rich (where N vacancies cost nothing)": {"r²SCAN": 5.07, "PBEsol": 4.78, "RPBE": 4.67, "optB86b-vdW": 4.89}, "N-rich (where Ti vacancies cost nothing)": {"r²SCAN": 2.85, "PBEsol": 2.24, "RPBE": 2.9, "optB86b-vdW": 2.37}}, "agreement": "r²SCAN, PBEsol, RPBE and optB86b-vdW put its value against pure Ti from 5.65 to 5.96 eV, a spread of 5% of r²SCAN's value.", "in r²SCAN": {"guest's nearest atoms' distances, Å": {"N": [2.15, 2.15, 2.15, 2.15, 2.15, 2.15]}, "guest's Bader charge, e": 1.09, "guest's Bader volume, Å³": 12.8, "guest's moment, μB": 0.0, "relaxation volume, Å³": 0.9, "those distances in the perfect crystal, Å": {"N": [2.12, 2.12, 2.12, 2.12, 2.12, 2.12]}, "guest's distance from the site, Å": 0.0, "largest move of a host atom, Å": 0.06, "strain energy of the fixed cell, eV": 0.0, "atoms around the guest (x y z from it, Å)": "N 0.00 2.15 0.00; N -2.15 0.00 0.00; N 0.00 -0.01 -2.15; N 0.00 0.00 2.15; N 2.15 0.00 0.00; N 0.00 -2.15 0.00; Ti -2.11 0.00 -2.11; Ti 0.00 2.11 -2.11; Ti 2.12 2.11 0.00; Ti 0.00 2.11 2.12; Ti 0.00 -2.12 -2.11; Ti -2.12 2.11 0.00; Ti 2.12 0.00 -2.11; Ti -2.11 -2.12 0.01; Ti 2.12 -0.01 2.12; Ti -2.12 0.00 2.12; Ti 2.12 -2.12 0.00; Ti 0.00 -2.12 2.12"}}, "on the N site": {"solution energy, eV": {"against pure N": {"r²SCAN": 9.65, "PBEsol": 9.74, "RPBE": 8.58, "optB86b-vdW": 9.48}, "Ti-rich (where N vacancies cost nothing)": {"r²SCAN": 6.64, "PBEsol": 6.97, "RPBE": 6.53, "optB86b-vdW": 6.55}, "N-rich (where Ti vacancies cost nothing)": {"r²SCAN": 8.86, "PBEsol": 9.51, "RPBE": 8.29, "optB86b-vdW": 9.06}}, "agreement": "r²SCAN, PBEsol, RPBE and optB86b-vdW put its value against pure N from 8.58 to 9.74 eV, a spread of 12% of r²SCAN's value.", "in r²SCAN": {"guest's nearest atoms' distances, Å": {"Ti": [2.31, 2.31, 2.31, 2.31, 2.31, 2.31]}, "guest's Bader charge, e": -1.42, "guest's Bader volume, Å³": 18.5, "guest's moment, μB": 0.0, "relaxation volume, Å³": 16.1, "those distances in the perfect crystal, Å": {"Ti": [2.12, 2.12, 2.12, 2.12, 2.12, 2.12]}, "guest's distance from the site, Å": 0.0, "largest move of a host atom, Å": 0.19, "strain energy of the fixed cell, eV": 0.2, "atoms around the guest (x y z from it, Å)": "Ti 2.31 -0.01 0.00; Ti -0.01 2.31 0.00; Ti -0.01 -0.01 2.31; Ti -2.31 0.01 0.01; Ti 0.01 0.01 -2.31; Ti 0.01 -2.31 0.01; N 0.00 -2.15 -2.15; N -2.15 0.00 -2.15; N -2.15 -2.15 0.00; N 2.15 2.15 0.00; N 2.15 0.00 2.15; N 0.00 2.15 2.15; N 2.16 0.00 -2.15; N 0.00 2.16 -2.15; N 2.16 -2.16 0.00; N -2.16 2.16 0.00; N 0.00 -2.16 2.16; N -2.16 0.00 2.16"}}, "added, as an interstitial": {"solution energy, eV": {"r²SCAN": 11.06, "PBEsol": 11.05, "RPBE": 10.27, "optB86b-vdW": 10.83}, "agreement": "r²SCAN, PBEsol, RPBE and optB86b-vdW put it from 10.27 to 11.06 eV, a spread of 7% of r²SCAN's value.", "in r²SCAN": {"form": "The guest lies off the sites, 1.09 Å from the nearest. Empty or shared site: Ti (1.1 Å from the guest). An atom of Ti (2.1 Å from the guest) lies off the sites, 1.91 Å from an atom of N.", "guest's nearest atoms' distances, Å": {"N": [1.95, 1.95, 1.95], "Ti": [2.13, 2.44, 2.44, 2.44]}, "guest's Bader charge, e": 0.2, "guest's Bader volume, Å³": 14.0, "guest's moment, μB": 0.0, "relaxation volume, Å³": 25.7, "atoms around the guest (x y z from it, Å)": "N -1.72 0.64 0.64; N 0.64 -1.72 0.64; N 0.64 0.64 -1.72; Ti 1.23 1.23 1.23; Ti -1.65 -1.65 0.70; Ti -1.65 0.70 -1.65; Ti 0.71 -1.65 -1.65; N -1.52 -1.52 -1.52; N 0.69 0.68 2.97; N 0.69 2.97 0.68; N 2.98 0.68 0.68; Ti -1.47 0.62 2.73; Ti -1.47 2.73 0.62; Ti 0.63 -1.47 2.73; Ti 0.63 2.73 -1.47; Ti 2.74 -1.47 0.62; Ti 2.74 0.62 -1.47; N -1.49 -1.49 2.76; N -1.49 2.76 -1.49; N 2.76 -1.49 -1.49", "strain energy of the fixed cell, eV": 0.5}}}, "compared": {"Ti-rich (where N vacancies cost nothing)": {"lowest of these sites": {"r²SCAN": "Ti site", "PBEsol": "Ti site", "RPBE": "Ti site", "optB86b-vdW": "Ti site"}, "each route's highest saddle over the guest on its lowest site, eV": {"as an interstitial": {"r²SCAN": 6.88, "PBEsol": 7.21, "RPBE": 6.5, "optB86b-vdW": 6.83}, "by Ti vacancies": {"r²SCAN": 5.49, "PBEsol": 5.97, "RPBE": 4.7, "optB86b-vdW": 5.81}, "by N vacancies": {"r²SCAN": 4.02, "PBEsol": 4.53, "RPBE": 3.89, "optB86b-vdW": 4.07}}, "lowest of these routes": {"r²SCAN": "by N vacancies", "PBEsol": "by N vacancies", "RPBE": "by N vacancies", "optB86b-vdW": "by N vacancies"}}, "N-rich (where Ti vacancies cost nothing)": {"lowest of these sites": {"r²SCAN": "Ti site", "PBEsol": "Ti site", "RPBE": "Ti site", "optB86b-vdW": "Ti site"}, "each route's highest saddle over the guest on its lowest site, or in a pair with a vacancy where that lies lower, eV": {"as an interstitial": {"r²SCAN": 9.43, "PBEsol": 10.09, "RPBE": 8.6, "optB86b-vdW": 9.67}, "by Ti vacancies": {"r²SCAN": 3.61, "PBEsol": 3.77, "RPBE": 3.27, "optB86b-vdW": 3.62}, "by N vacancies": {"r²SCAN": 11.0, "PBEsol": 12.48, "RPBE": 9.51, "optB86b-vdW": 11.95}}, "such a pair's depth under the lowest site, with its vacancy paid for and with no clusters, eV": {"on Ti sites": {"r²SCAN": 0.33, "PBEsol": 0.34, "RPBE": 0.33, "optB86b-vdW": 0.32}}, "lowest of these routes": {"r²SCAN": "by Ti vacancies", "PBEsol": "by Ti vacancies", "RPBE": "by Ti vacancies", "optB86b-vdW": "by Ti vacancies"}}}, "run_times": ["r²SCAN relaxation of the perfect supercell, in our DFT code (128 atoms): 56 s on 16 vCPUs (AMD EPYC).", "r²SCAN single points at the full cutoff, on the fine mesh with a search for lower electronic states, and on the coarse mesh, in our DFT code (128 atoms): 399 s on 32 vCPUs (AMD EPYC).", "single points in PBEsol, RPBE, optB86b-vdW, in our DFT code (128 atoms): 239 s on 8 vCPUs (Intel Xeon).", "relaxations of a reference crystal or molecule in each functional, in our DFT code, 8 runs (2 atoms): 7 to 26 s each on 8 vCPUs (AMD EPYC).", "a search for single sites' forms with the learned potential PET-OMat-S 1.0, which only proposes structures, 2 runs (128 atoms): 59 to 71 s each on 4 vCPUs (AMD EPYC).", "r²SCAN relaxations of one site, in our DFT code, 2 runs (128 atoms): 208 to 239 s each on 8 vCPUs (AMD EPYC 9755).", "r²SCAN single points at the full cutoff, on the fine mesh with a search for lower electronic states, and on the coarse mesh, in our DFT code, 5 runs (128 to 129 atoms): 37 to 50 s each on one H100.", "single points in PBEsol, RPBE, optB86b-vdW, in our DFT code, 3 runs (128 to 129 atoms): 11 to 20 s each on one H100.", "a search for forms and paths with the learned potential PET-OMat-S 1.0, which only proposes structures (129 atoms): 525 s on 8 vCPUs (Intel Xeon).", "a stretch of the search for the lowest path, which is many r²SCAN relaxations and elastic bands, in our DFT code (129 atoms): 75 s on one H100."]}